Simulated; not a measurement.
{"formula": "LaGdCl3", "space_group": "C2/m", "property": "refractive index and optical absorption", "method": {"name": "r²SCAN+rVV10 by independent particles, moved to HSE06's gap, without excitons, local fields, phonons or spin–orbit coupling", "program": "dft", "known_error": "We have no test on magnets, and in our tests on 54 other crystals with direct gaps over 1.2 eV, it missed the refractive index measured below the gap by 3% on average."}, "notes": ["The remaining notes are on the crystal's structure and ground state.", "r²SCAN+rVV10 can choose the wrong magnetic order, or give one to a crystal that really has none."], "caution": "The crystal's structure or ground state is in some doubt; see the notes after the results.", "values": {"refractive_index_at_long_wavelengths": 2.88, "electronic_permittivity": 8.31, "refractive_index_at_589_nm": 2.32, "refractive_index_at_589_nm_by_polarisation": {"at 30° from a": 2.02, "at 22° from b": 2.76, "at 47° from c": 2.22}, "birefringence_at_long_wavelengths": 0.169, "birefringence_at_589_nm": 0.747, "abbe_number": null, "onset_of_direct_absorption_at_1_per_μm_eV": 0.92, "onset_above_band_gap_eV": 0.11, "onset_of_direct_absorption_at_10_per_μm_eV": 1.22, "direct_absorption_at_589_nm_per_μm": 29, "efficiency_of_an_ideal_solar_cell_0.5_μm_thick_by_direct_absorption_percent": 25.2}, "structure": {"cell": {"a": 15.417, "b": 4.029, "c": 10.214, "beta": 116.55}, "sites": [["La", "4i", 0.0907, 0, 0.4413], ["Gd", "4i", 0.3594, 0, 0.1988], ["Cl", "4i", 0.1602, 0, 0.0102], ["Cl", "4i", 0.2677, 0, 0.3756], ["Cl", "4i", 0.4585, 0, 0.7847]], "relaxed_in": "r²SCAN+rVV10", "starting_structure": "a calculated one from the Open Quantum Materials Database"}, "ground_state": {"method": "r²SCAN+rVV10", "program": "dft", "energy_above_hull_meV_per_atom": 78, "magnetic_order": "antiferromagnetic"}, "notes_on_the_results": {"notes": ["Every transition is moved up by 0.40 eV, which makes the least direct gap 0.89 eV, as in HSE06. The band gap in HSE06 is 0.81 eV, and without phonons nothing is absorbed between the two.", "The transition across r²SCAN+rVV10's least direct gap is forbidden or nearly so: its Kane energy 2|p|²/m is under 0.01 eV. No transition at that point up to 3.0 eV higher has a mean Kane energy of 1 eV.", "The polarisations' onsets lie close together: their spread, from where one reaches 1 per μm to where all do, is 0.04 eV.", "Up to 8 eV, the mean ε₂, smoothed by 0.1 eV, has peaks of 7.4 at 1.4 eV and 3.5 at 3.9 eV.", "Light of 589 nm lies above the direct gap, so the index there is the real part of a complex one, which we haven't tested and which can change fast with the wavelength. The mean index doesn't rise from 656 nm to 486, where it is 2.44 and 2.25, so it has no Abbe number.", "Sunlight (AM1.5G) offers 53.6 mA/cm² above the band gap of 0.81 eV, of which a film 500 nm thick on a mirror, with no reflection at its front, absorbs 51.6 by direct transitions. With only the radiative loss of a perfect absorber with that gap, a film's efficiency would be 25.2%.", "In a magnet one shift for all transitions is crude, and those within an ion's own shell, which colour many such crystals, are missing. r²SCAN+rVV10 misplaces the f levels of La and Gd, so the transitions from or to them are unreliable.", "The onsets share the error of HSE06's gap. In our tests on 27 semiconductors to which it gave under 1 eV, HSE06 missed the measured gap by 0.2 eV on average.", "The remaining notes are on the crystal's structure and ground state.", "In r²SCAN+rVV10, a gap as narrow as this crystal's is often half the real one, or less."]}, "run_times": {"this_property": ["HSE06 single point with band energies, 2 runs (20 atoms, 18 k-points, bands at 9 k-points, spin-polarised): 53 to 84 s each on 32 vCPUs (Intel Xeon).", "PBEsol+U single point, 2 runs (20 atoms, 8 k-points, spin-polarised): 17 to 18 s each on 4 vCPUs (Intel Xeon).", "PBEsol+U search for the lowest filling of the orbitals (20 atoms, 8 k-points, spin-polarised, light settings): 2.0 min on 4 vCPUs (Intel Xeon).", "r²SCAN+rVV10 single point with independent-particle optics (20 atoms, 80 k-points, 297 bands, k·p interpolation between the k-points, spin-polarised): 1.9 min on 16 vCPUs (AMD EPYC).", "r²SCAN+rVV10 single point with independent-particle optics (20 atoms, 80 k-points, 1 k-point for the optics, 122 empty bands, spin-polarised): 3.5 min on 16 vCPUs (Intel Xeon).", "Together these used 2.8 vCPU-hours."]}}